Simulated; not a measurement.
{"material": "amorphous Ti₀.₆Be₀.₄O₁.₃₇N₀.₁₅ on GaN", "family": "amorphous insulators on GaN and silicon carbide", "design": {"channel": "GaN", "host": "Ti", "guest": "Be", "share": 0.4, "nitrogen": 0.1}, "what": "one periodic stack of amorphous Ti₀.₆Be₀.₄O₁.₃₇N₀.₁₅ and GaN(0001), with two interfaces", "formula": "Be20Ga120Ti30H18N128O77", "method": "Quenched from the melt with the learned potential PET-MAD, and partly relaxed in r²SCAN with the channel's inner planes held. The barriers use this stack's line-up, HSE06 edges for the channel, and dielectric-dependent PBE0 edges for the vibrating glass. The channel is two mirrored halves, whose backs are capped with hydrogen and face each other across a gap.", "check_against_measurements": {"summary": "Barriers for holes were compared with 18 photoemission values from three groups, mostly of simple oxides on GaN. A change of insulator within one group's values was 0.63 eV off, against 1.03 eV for predicting no change, but among the metal oxides alone it was hardly better than predicting no change. Barriers for electrons failed the same check (1.6 eV off, no better than no change), and oxynitrides, the interface's own dipole and the other properties are unchecked.", "properties": {"barrier for holes": {"bar": "missed, with an error in a change of 0.63 eV, where 0.5 was allowed and predicting no change gives 1.03", "least_change_taken_as_resolved": "0.65 eV"}}, "failed": {"barrier for electrons": "an error in a change of 1.63 eV, against a bar of 0.50 and 1.60 for predicting no change"}}, "known_limit": "Against 12 measured cases on GaN and SiC, ten of this method's conduction edges were within about 0.8 eV, as often high as low. MgO's was about 3 eV too low, and that of an oxide of Al and Ti 1.5 eV too high. So a change in the barrier for electrons between insulators was no better than predicting none.", "caveats": ["By our own rule, a cell is partly crystallised if its cations' strongest Bragg peak is over half a perfect crystal's. Glassy ones have 0.15 to 0.4 of it, and some lie between.", "The hybrid's gaps of these glasses can miss those of real films by about 2 eV either way. Silica's is 9.9 eV against a measured 8.9 (Afanas'ev and Stesmans, 2000), and MgO's barriers on GaN are 2.3 eV for holes and 0.1 for electrons, against a measured 1.2 and 2.8 (Supardan and colleagues, 2019)."], "against_photoemission": "This very pair wasn't compared. In the check's TiO₂ on GaN, the insulator's conduction edge over the channel's valence edge is 0.53 eV above one group's measured value, and the barrier for holes is 0.34 eV above one group's measured value. Nitrogen moves the valence edge, and this design may miss by another amount.", "quench_ps": 14.1, "partly_crystallised": false, "strongest_bragg_peak_of_the_cations": 0.22, "barriers_ev": {"electrons": 0.741, "holes": 0.447}, "r2scan_gap_at_one_k_point_ev": 2.214, "largest_force_left_ev_angstrom": 0.122, "structure_from_learned_potential": {"lattice_angstrom": [[9.567, 5.524, 0.0], [-9.567, 5.524, 0.0], [0.0, 0.0, 45.193]], "sites_fractional": [["Ga", 0.9968, 0.5017, 0.6203], ["Ga", 0.1668, 0.8349, 0.6193], ["Ga", 0.0018, 0.0039, 0.6205], ["Ga", 0.1672, 0.3348, 0.6191], ["Ga", 0.3302, 0.6655, 0.6199], ["Ga", 0.3319, 0.1664, 0.6218], ["Ga", 0.4984, 0.5025, 0.6223], ["Ga", 0.6698, 0.8379, 0.6217], ["Ga", 0.5049, 0.0034, 0.6177], ["Ga", 0.6686, 0.3355, 0.6199], ["Ga", 0.8376, 0.6743, 0.622], ["Ga", 0.8354, 0.1693, 0.6186], ["N", 0.1657, 0.6674, 0.606], ["N", 0.335, 0.002, 0.6067], ["N", 0.1681, 0.1689, 0.6059], ["N", 0.3343, 0.502, 0.6061], ["N", 0.4994, 0.831, 0.6072], ["N", 0.499, 0.3351, 0.6082], ["N", 0.6671, 0.6685, 0.6083], ["N", 0.8346, 0.0011, 0.6055], ["N", 0.6707, 0.172, 0.6045], ["N", 0.8324, 0.5055, 0.6064], ["N", 0.0017, 0.8373, 0.6062], ["N", 0.0026, 0.3387, 0.6063], ["Ga", 0.1665, 0.6665, 0.5631], ["Ga", 0.3332, 0.0006, 0.5632], ["Ga", 0.1667, 0.1664, 0.5632], ["Ga", 0.3338, 0.5002, 0.5632], ["Ga", 0.5003, 0.8324, 0.5634], ["Ga", 0.4995, 0.3336, 0.5641], ["Ga", 0.6669, 0.6668, 0.5643], ["Ga", 0.8336, 0.9997, 0.563], ["Ga", 0.6678, 0.168, 0.5623], ["Ga", 0.8332, 0.5011, 0.5634], ["Ga", 0.9996, 0.8336, 0.5632], ["Ga", 0.0005, 0.3343, 0.5631], ["N", 0.0, 0.5, 0.5492], ["N", 0.1667, 0.8333, 0.5492], ["N", 0.0, 0.0, 0.5492], ["N", 0.1667, 0.3333, 0.5492], ["N", 0.3333, 0.6667, 0.5492], ["N", 0.3333, 0.1667, 0.5492], ["N", 0.5, 0.5, 0.5492], ["N", 0.6667, 0.8333, 0.5492], ["N", 0.5, 0.0, 0.5492], ["N", 0.6667, 0.3333, 0.5492], ["N", 0.8333, 0.6667, 0.5492], ["N", 0.8333, 0.1667, 0.5492], ["Ga", 0.0, 0.5, 0.5059], ["Ga", 0.1667, 0.8333, 0.5059], ["Ga", 0.0, 0.0, 0.5059], ["Ga", 0.1667, 0.3333, 0.5059], ["Ga", 0.3333, 0.6667, 0.5059], ["Ga", 0.3333, 0.1667, 0.5059], ["Ga", 0.5, 0.5, 0.5059], ["Ga", 0.6667, 0.8333, 0.5059], ["Ga", 0.5, 0.0, 0.5059], ["Ga", 0.6667, 0.3333, 0.5059], ["Ga", 0.8333, 0.6667, 0.5059], ["Ga", 0.8333, 0.1667, 0.5059], ["N", 0.1667, 0.6667, 0.4917], ["N", 0.3333, 1.0, 0.4917], ["N", 0.1667, 0.1667, 0.4917], ["N", 0.3333, 0.5, 0.4917], ["N", 0.5, 0.8333, 0.4917], ["N", 0.5, 0.3333, 0.4917], ["N", 0.6667, 0.6667, 0.4917], ["N", 0.8333, 1.0, 0.4917], ["N", 0.6667, 0.1667, 0.4917], ["N", 0.8333, 0.5, 0.4917], ["N", 0.0, 0.8333, 0.4917], ["N", 1.0, 0.3333, 0.4917], ["Ga", 0.1667, 0.6667, 0.4484], ["Ga", 0.3333, 1.0, 0.4484], ["Ga", 0.1667, 0.1667, 0.4484], ["Ga", 0.3333, 0.5, 0.4484], ["Ga", 0.5, 0.8333, 0.4484], ["Ga", 0.5, 0.3333, 0.4484], ["Ga", 0.6667, 0.6667, 0.4484], ["Ga", 0.8333, 1.0, 0.4484], ["Ga", 0.6667, 0.1667, 0.4484], ["Ga", 0.8333, 0.5, 0.4484], ["Ga", 0.0, 0.8333, 0.4484], ["Ga", 1.0, 0.3333, 0.4484], ["N", 0.0, 0.5, 0.4343], ["N", 0.1667, 0.8333, 0.4343], ["N", 0.0, 0.0, 0.4343], ["N", 0.1667, 0.3333, 0.4343], ["N", 0.3333, 0.6667, 0.4343], ["N", 0.3333, 0.1667, 0.4343], ["N", 0.5, 0.5, 0.4343], ["N", 0.6667, 0.8333, 0.4343], ["N", 0.5, 0.0, 0.4343], ["N", 0.6667, 0.3333, 0.4343], ["N", 0.8333, 0.6667, 0.4343], ["N", 0.8333, 0.1667, 0.4343], ["Ga", 0.0, 0.5, 0.391], ["Ga", 0.1667, 0.8333, 0.391], ["Ga", 0.0, 0.0, 0.391], ["Ga", 0.1667, 0.3333, 0.391], ["Ga", 0.3333, 0.6667, 0.391], ["Ga", 0.3333, 0.1667, 0.391], ["Ga", 0.5, 0.5, 0.391], ["Ga", 0.6667, 0.8333, 0.391], ["Ga", 0.5, 0.0, 0.391], ["Ga", 0.6667, 0.3333, 0.391], ["Ga", 0.8333, 0.6667, 0.391], ["Ga", 0.8333, 0.1667, 0.391], ["N", 0.1667, 0.6667, 0.3768], ["N", 0.3333, 1.0, 0.3768], ["N", 0.1667, 0.1667, 0.3768], ["N", 0.3333, 0.5, 0.3768], ["N", 0.5, 0.8333, 0.3768], ["N", 0.5, 0.3333, 0.3768], ["N", 0.6667, 0.6667, 0.3768], ["N", 0.8333, 1.0, 0.3768], ["N", 0.6667, 0.1667, 0.3768], ["N", 0.8333, 0.5, 0.3768], ["N", 0.0, 0.8333, 0.3768], ["N", 1.0, 0.3333, 0.3768], ["H", 0.3333, 1.0, 0.3542], ["H", 0.1667, 0.1667, 0.3542], ["H", 0.3333, 0.5, 0.3542], ["H", 0.5, 0.8333, 0.3542], ["H", 0.6667, 0.6667, 0.3542], ["H", 0.6667, 0.1667, 0.3542], ["H", 0.8333, 0.5, 0.3542], ["H", 0.0, 0.8333, 0.3542], ["H", 1.0, 0.3333, 0.3542], ["Ga", 0.9985, 0.4997, 0.0067], ["Ga", 0.1645, 0.8361, 0.0007], ["Ga", 0.9985, 0.0014, 0.0027], ["Ga", 0.1638, 0.3381, 0.9996], ["Ga", 0.3391, 0.669, 0.9968], ["Ga", 0.3294, 0.1639, 0.0025], ["Ga", 0.5016, 0.492, 0.9981], ["Ga", 0.6688, 0.84, 0.9993], ["Ga", 0.4929, 0.9999, 0.9986], ["Ga", 0.6699, 0.3324, 0.0012], ["Ga", 0.8319, 0.6687, 0.0005], ["Ga", 0.8286, 0.1638, 0.0022], ["N", 0.1696, 0.6668, 0.0124], ["N", 0.3296, 0.998, 0.016], ["N", 0.1634, 0.1723, 0.0146], ["N", 0.3379, 0.501, 0.0122], ["N", 0.4988, 0.8361, 0.0135], ["N", 0.5021, 0.331, 0.0148], ["N", 0.662, 0.6657, 0.0125], ["N", 0.8316, 0.0006, 0.016], ["N", 0.6611, 0.163, 0.0145], ["N", 0.8342, 0.5042, 0.0157], ["N", 0.9964, 0.8321, 0.0156], ["N", 0.9959, 0.3323, 0.0156], ["Ga", 0.1695, 0.6687, 0.0574], ["Ga", 0.3338, 0.9999, 0.0581], ["Ga", 0.1662, 0.1676, 0.0578], ["Ga", 0.3349, 0.5008, 0.0563], ["Ga", 0.5001, 0.8343, 0.0566], ["Ga", 0.5004, 0.3336, 0.0577], ["Ga", 0.6655, 0.6667, 0.0566], ["Ga", 0.8325, 0.9993, 0.0583], ["Ga", 0.6649, 0.1653, 0.0575], ["Ga", 0.8323, 0.5008, 0.0587], ["Ga", 0.9995, 0.8329, 0.058], ["Ga", 0.9997, 0.3318, 0.0587], ["N", 0.0, 0.5, 0.0716], ["N", 0.1667, 0.8333, 0.0716], ["N", 0.0, 0.0, 0.0716], ["N", 0.1667, 0.3333, 0.0716], ["N", 0.3333, 0.6667, 0.0716], ["N", 0.3333, 0.1667, 0.0716], ["N", 0.5, 0.5, 0.0716], ["N", 0.6667, 0.8333, 0.0716], ["N", 0.5, 0.0, 0.0716], ["N", 0.6667, 0.3333, 0.0716], ["N", 0.8333, 0.6667, 0.0716], ["N", 0.8333, 0.1667, 0.0716], ["Ga", 0.0, 0.5, 0.1149], ["Ga", 0.1667, 0.8333, 0.1149], ["Ga", 0.0, 0.0, 0.1149], ["Ga", 0.1667, 0.3333, 0.1149], ["Ga", 0.3333, 0.6667, 0.1149], ["Ga", 0.3333, 0.1667, 0.1149], ["Ga", 0.5, 0.5, 0.1149], ["Ga", 0.6667, 0.8333, 0.1149], ["Ga", 0.5, 0.0, 0.1149], ["Ga", 0.6667, 0.3333, 0.1149], ["Ga", 0.8333, 0.6667, 0.1149], ["Ga", 0.8333, 0.1667, 0.1149], ["N", 0.1667, 0.6667, 0.1291], ["N", 0.3333, 1.0, 0.1291], ["N", 0.1667, 0.1667, 0.1291], ["N", 0.3333, 0.5, 0.1291], ["N", 0.5, 0.8333, 0.1291], ["N", 0.5, 0.3333, 0.1291], ["N", 0.6667, 0.6667, 0.1291], ["N", 0.8333, 1.0, 0.1291], ["N", 0.6667, 0.1667, 0.1291], ["N", 0.8333, 0.5, 0.1291], ["N", 0.0, 0.8333, 0.1291], ["N", 1.0, 0.3333, 0.1291], ["Ga", 0.1667, 0.6667, 0.1724], ["Ga", 0.3333, 1.0, 0.1724], ["Ga", 0.1667, 0.1667, 0.1724], ["Ga", 0.3333, 0.5, 0.1724], ["Ga", 0.5, 0.8333, 0.1724], ["Ga", 0.5, 0.3333, 0.1724], ["Ga", 0.6667, 0.6667, 0.1724], ["Ga", 0.8333, 1.0, 0.1724], ["Ga", 0.6667, 0.1667, 0.1724], ["Ga", 0.8333, 0.5, 0.1724], ["Ga", 0.0, 0.8333, 0.1724], ["Ga", 1.0, 0.3333, 0.1724], ["N", 0.0, 0.5, 0.1866], ["N", 0.1667, 0.8333, 0.1866], ["N", 0.0, 0.0, 0.1866], ["N", 0.1667, 0.3333, 0.1866], ["N", 0.3333, 0.6667, 0.1866], ["N", 0.3333, 0.1667, 0.1866], ["N", 0.5, 0.5, 0.1866], ["N", 0.6667, 0.8333, 0.1866], ["N", 0.5, 0.0, 0.1866], ["N", 0.6667, 0.3333, 0.1866], ["N", 0.8333, 0.6667, 0.1866], ["N", 0.8333, 0.1667, 0.1866], ["Ga", 0.0, 0.5, 0.2299], ["Ga", 0.1667, 0.8333, 0.2299], ["Ga", 0.0, 0.0, 0.2299], ["Ga", 0.1667, 0.3333, 0.2299], ["Ga", 0.3333, 0.6667, 0.2299], ["Ga", 0.3333, 0.1667, 0.2299], ["Ga", 0.5, 0.5, 0.2299], ["Ga", 0.6667, 0.8333, 0.2299], ["Ga", 0.5, 0.0, 0.2299], ["Ga", 0.6667, 0.3333, 0.2299], ["Ga", 0.8333, 0.6667, 0.2299], ["Ga", 0.8333, 0.1667, 0.2299], ["N", 0.1667, 0.6667, 0.244], ["N", 0.3333, 1.0, 0.244], ["N", 0.1667, 0.1667, 0.244], ["N", 0.3333, 0.5, 0.244], ["N", 0.5, 0.8333, 0.244], ["N", 0.5, 0.3333, 0.244], ["N", 0.6667, 0.6667, 0.244], ["N", 0.8333, 1.0, 0.244], ["N", 0.6667, 0.1667, 0.244], ["N", 0.8333, 0.5, 0.244], ["N", 0.0, 0.8333, 0.244], ["N", 1.0, 0.3333, 0.244], ["H", 0.3333, 1.0, 0.2666], ["H", 0.1667, 0.1667, 0.2666], ["H", 0.3333, 0.5, 0.2666], ["H", 0.5, 0.8333, 0.2666], ["H", 0.6667, 0.6667, 0.2666], ["H", 0.6667, 0.1667, 0.2666], ["H", 0.8333, 0.5, 0.2666], ["H", 0.0, 0.8333, 0.2666], ["H", 1.0, 0.3333, 0.2666], ["N", 0.6647, 0.9121, 0.7676], ["O", 0.4462, 0.9208, 0.7917], ["O", 0.6657, 0.3399, 0.9118], ["O", 0.6217, 0.1409, 0.7494], ["Be", 0.853, 0.3737, 0.8516], ["Be", 0.1821, 0.8421, 0.8347], ["Be", 0.3778, 0.2856, 0.9413], ["O", 0.2063, 0.1685, 0.7696], ["Ti", 0.074, 0.1158, 0.7348], ["Ti", 0.6498, 0.5036, 0.7475], ["Be", 0.3715, 0.0244, 0.7884], ["O", 0.2975, 0.15, 0.6621], ["Ti", 0.657, 0.0611, 0.7835], ["Ti", 0.2122, 0.1839, 0.8955], ["Be", 0.1137, 0.0427, 0.7945], ["N", 0.4858, 0.4804, 0.7715], ["O", 0.2053, 0.9557, 0.8048], ["Ti", 0.6797, 0.0691, 0.8707], ["N", 0.1496, 0.8621, 0.9603], ["O", 0.1676, 0.5077, 0.7108], ["Ti", 0.5335, 0.2536, 0.8806], ["O", 0.8619, 0.6928, 0.6633], ["O", 0.5499, 0.0326, 0.6566], ["Be", 0.4899, 0.1434, 0.7352], ["Be", 0.0974, 0.3899, 0.7389], ["Ti", 0.6395, 0.1659, 0.6819], ["Ti", 0.0967, 0.6839, 0.89], ["O", 0.9736, 0.6995, 0.9114], ["O", 0.0898, 0.8242, 0.8634], ["O", 0.3112, 0.1581, 0.963], ["Ti", 0.5091, 0.5545, 0.8108], ["O", 0.6762, 0.8693, 0.959], ["O", 0.9848, 0.2254, 0.7344], ["Be", 0.1743, 0.1798, 0.6725], ["O", 0.9422, 0.374, 0.9216], ["O", 0.7017, 0.8683, 0.6622], ["Ti", 0.3103, 0.9993, 0.9378], ["O", 0.6481, 0.0436, 0.8262], ["O", 0.7377, 0.0864, 0.9106], ["O", 0.7372, 0.4477, 0.7717], ["Ti", 0.146, 0.6748, 0.6825], ["Be", 0.3771, 0.9272, 0.879], ["O", 0.976, 0.9639, 0.7731], ["O", 0.1506, 0.7799, 0.7582], ["Ti", 0.4886, 0.8628, 0.8306], ["Be", 0.5426, 0.5292, 0.693], ["O", 0.7331, 0.0883, 0.7072], ["Ti", 0.1247, 0.3809, 0.9238], ["O", 0.4957, 0.7226, 0.8088], ["O", 0.9622, 0.9776, 0.9629], ["O", 0.4563, 0.0117, 0.9587], ["O", 0.4727, 0.5164, 0.6626], ["O", 0.3853, 0.7, 0.9574], ["Be", 0.3178, 0.0763, 0.6893], ["O", 0.1241, 0.9886, 0.9128], ["O", 0.3522, 0.0412, 0.7538], ["O", 0.0171, 0.1764, 0.9189], ["O", 0.3285, 0.8491, 0.848], ["O", 0.7464, 0.6945, 0.7553], ["Ti", 0.8287, 0.0183, 0.6807], ["Ti", 0.0304, 0.2315, 0.8462], ["Be", 0.129, 0.8046, 0.7898], ["O", 0.1449, 0.3998, 0.9625], ["Ti", 0.2933, 0.4897, 0.6832], ["O", 0.0347, 0.4702, 0.7595], ["O", 0.6874, 0.3361, 0.8528], ["O", 0.738, 0.3645, 0.9629], ["O", 0.2867, 0.6308, 0.6612], ["O", 0.1975, 0.5736, 0.9097], ["O", 0.6488, 0.5256, 0.8209], ["O", 0.8638, 0.2309, 0.8592], ["O", 0.1871, 0.3285, 0.6604], ["O", 0.9849, 0.5198, 0.661], ["Be", 0.9981, 0.569, 0.8295], ["O", 0.855, 0.8845, 0.913], ["N", 0.0113, 0.0157, 0.6629], ["Ti", 0.6707, 0.3767, 0.8107], ["O", 0.1846, 0.3326, 0.8714], ["O", 0.6748, 0.5267, 0.7045], ["N", 0.4958, 0.2146, 0.7995], ["O", 0.8326, 0.2242, 0.7795], ["O", 0.6899, 0.3373, 0.6607], ["Be", 0.9533, 0.3782, 0.7914], ["Ti", 0.1841, 0.3198, 0.7951], ["Ti", 0.8344, 0.5198, 0.6858], ["O", 0.278, 0.3296, 0.9231], ["Ti", 0.8091, 0.8753, 0.7543], ["O", 0.4686, 0.1162, 0.7006], ["O", 0.3761, 0.2754, 0.8677], ["O", 0.4781, 0.5626, 0.8595], ["Ti", 0.809, 0.2355, 0.7359], ["N", 0.5193, 0.0802, 0.8777], ["O", 0.8255, 0.6606, 0.959], ["Be", 0.343, 0.6685, 0.9232], ["O", 0.1588, 0.8176, 0.6605], ["O", 0.1756, 0.9657, 0.7085], ["O", 0.1913, 0.2116, 0.7072], ["Ti", 0.8569, 0.029, 0.9343], ["O", 0.4998, 0.7194, 0.9121], ["O", 0.7863, 0.7805, 0.862], ["Ti", 0.6101, 0.6932, 0.8826], ["O", 0.2621, 0.7781, 0.7136], ["Be", 0.381, 0.5238, 0.7488], ["Ti", 0.1936, 0.6443, 0.7456], ["Ti", 0.4076, 0.2655, 0.7712], ["O", 0.6525, 0.5802, 0.9066], ["O", 0.0952, 0.704, 0.8148], ["O", 0.3388, 0.397, 0.8205], ["Ti", 0.9985, 0.8733, 0.6873], ["O", 0.8269, 0.1622, 0.9617], ["O", 0.0355, 0.0633, 0.8678], ["O", 0.8767, 0.4291, 0.816], ["O", 0.2852, 0.8566, 0.9061], ["O", 0.5196, 0.4368, 0.9574], ["Be", 0.5385, 0.7768, 0.944], ["O", 0.2256, 0.4045, 0.7571], ["O", 0.8478, 0.1677, 0.6589], ["Ti", 0.6878, 0.4994, 0.9368], ["O", 0.3654, 0.6724, 0.7578], ["N", 0.907, 0.9445, 0.7153], ["O", 0.5914, 0.8719, 0.8653], ["Ti", 0.9979, 0.8476, 0.9406], ["O", 0.9862, 0.648, 0.7064], ["O", 0.0885, 0.145, 0.8163], ["O", 0.3832, 0.1783, 0.9139], ["O", 0.4272, 0.5288, 0.7143], ["O", 0.5095, 0.3015, 0.7384], ["O", 0.7969, 0.3549, 0.7109], ["Be", 0.4894, 0.798, 0.7756], ["Ti", 0.9593, 0.8823, 0.8779], ["Be", 0.2379, 0.9058, 0.7345], ["O", 0.9904, 0.5356, 0.8635], ["Ti", 0.7757, 0.2606, 0.9337], ["Be", 0.3463, 0.3976, 0.8571], ["N", 0.068, 0.3602, 0.8153]]}, "structure_after_r2scan": {"lattice_angstrom": [[9.567, 5.524, 0.0], [-9.567, 5.524, 0.0], [0.0, 0.0, 45.193]], "sites_fractional": [["Ga", 0.9979, 0.5001, 0.6204], ["Ga", 0.1683, 0.833, 0.6194], ["Ga", 0.0027, 0.0021, 0.6206], ["Ga", 0.1686, 0.3329, 0.6194], ["Ga", 0.3312, 0.663, 0.6201], ["Ga", 0.3329, 0.1645, 0.6219], ["Ga", 0.5002, 0.5014, 0.6222], ["Ga", 0.6708, 0.8364, 0.6217], ["Ga", 0.5055, 0.0013, 0.6177], ["Ga", 0.6698, 0.3335, 0.6201], ["Ga", 0.8393, 0.6734, 0.6227], ["Ga", 0.8357, 0.1674, 0.6189], ["N", 0.1669, 0.6656, 0.606], ["N", 0.3361, 0.0004, 0.6066], ["N", 0.1693, 0.1673, 0.6059], ["N", 0.3354, 0.5001, 0.6062], ["N", 0.5002, 0.8289, 0.6071], ["N", 0.5003, 0.3335, 0.6082], ["N", 0.6691, 0.6676, 0.6083], ["N", 0.8355, 0.9999, 0.6055], ["N", 0.6712, 0.1702, 0.6045], ["N", 0.8335, 0.5045, 0.6068], ["N", 0.0031, 0.8358, 0.6063], ["N", 0.0035, 0.3368, 0.6065], ["Ga", 0.1666, 0.6664, 0.5632], ["Ga", 0.3333, 0.0005, 0.5633], ["Ga", 0.1668, 0.1664, 0.5633], ["Ga", 0.3339, 0.5, 0.5633], ["Ga", 0.5003, 0.8321, 0.5635], ["Ga", 0.4997, 0.3334, 0.5643], ["Ga", 0.6673, 0.6668, 0.5644], ["Ga", 0.8337, 0.9997, 0.5631], ["Ga", 0.6678, 0.1679, 0.5624], ["Ga", 0.8333, 0.5012, 0.5637], ["Ga", 0.9997, 0.8335, 0.5634], ["Ga", 0.0007, 0.3341, 0.5633], ["N", 0.0, 0.5, 0.5492], ["N", 0.1667, 0.8333, 0.5492], ["N", 0.0, 0.0, 0.5492], ["N", 0.1667, 0.3333, 0.5492], ["N", 0.3333, 0.6667, 0.5492], ["N", 0.3333, 0.1667, 0.5492], ["N", 0.5, 0.5, 0.5492], ["N", 0.6667, 0.8333, 0.5492], ["N", 0.5, 0.0, 0.5492], ["N", 0.6667, 0.3333, 0.5492], ["N", 0.8333, 0.6667, 0.5492], ["N", 0.8333, 0.1667, 0.5492], ["Ga", 0.0, 0.5, 0.5059], ["Ga", 0.1667, 0.8333, 0.5059], ["Ga", 0.0, 0.0, 0.5059], ["Ga", 0.1667, 0.3333, 0.5059], ["Ga", 0.3333, 0.6667, 0.5059], ["Ga", 0.3333, 0.1667, 0.5059], ["Ga", 0.5, 0.5, 0.5059], ["Ga", 0.6667, 0.8333, 0.5059], ["Ga", 0.5, 0.0, 0.5059], ["Ga", 0.6667, 0.3333, 0.5059], ["Ga", 0.8333, 0.6667, 0.5059], ["Ga", 0.8333, 0.1667, 0.5059], ["N", 0.1667, 0.6667, 0.4917], ["N", 0.3333, 1.0, 0.4917], ["N", 0.1667, 0.1667, 0.4917], ["N", 0.3333, 0.5, 0.4917], ["N", 0.5, 0.8333, 0.4917], ["N", 0.5, 0.3333, 0.4917], ["N", 0.6667, 0.6667, 0.4917], ["N", 0.8333, 1.0, 0.4917], ["N", 0.6667, 0.1667, 0.4917], ["N", 0.8333, 0.5, 0.4917], ["N", 0.0, 0.8333, 0.4917], ["N", 1.0, 0.3333, 0.4917], ["Ga", 0.1667, 0.6667, 0.4484], ["Ga", 0.3333, 1.0, 0.4484], ["Ga", 0.1667, 0.1667, 0.4484], ["Ga", 0.3333, 0.5, 0.4484], ["Ga", 0.5, 0.8333, 0.4484], ["Ga", 0.5, 0.3333, 0.4484], ["Ga", 0.6667, 0.6667, 0.4484], ["Ga", 0.8333, 1.0, 0.4484], ["Ga", 0.6667, 0.1667, 0.4484], ["Ga", 0.8333, 0.5, 0.4484], ["Ga", 0.0, 0.8333, 0.4484], ["Ga", 1.0, 0.3333, 0.4484], ["N", 0.0, 0.5, 0.4343], ["N", 0.1667, 0.8333, 0.4343], ["N", 0.0, 0.0, 0.4343], ["N", 0.1667, 0.3333, 0.4343], ["N", 0.3333, 0.6667, 0.4343], ["N", 0.3333, 0.1667, 0.4343], ["N", 0.5, 0.5, 0.4343], ["N", 0.6667, 0.8333, 0.4343], ["N", 0.5, 0.0, 0.4343], ["N", 0.6667, 0.3333, 0.4343], ["N", 0.8333, 0.6667, 0.4343], ["N", 0.8333, 0.1667, 0.4343], ["Ga", 0.0, 0.5, 0.391], ["Ga", 0.1667, 0.8333, 0.391], ["Ga", 0.0, 0.0, 0.391], ["Ga", 0.1667, 0.3333, 0.391], ["Ga", 0.3333, 0.6667, 0.391], ["Ga", 0.3333, 0.1667, 0.391], ["Ga", 0.5, 0.5, 0.391], ["Ga", 0.6667, 0.8333, 0.391], ["Ga", 0.5, 0.0, 0.391], ["Ga", 0.6667, 0.3333, 0.391], ["Ga", 0.8333, 0.6667, 0.391], ["Ga", 0.8333, 0.1667, 0.391], ["N", 0.1667, 0.6667, 0.3768], ["N", 0.3333, 1.0, 0.3768], ["N", 0.1667, 0.1667, 0.3768], ["N", 0.3333, 0.5, 0.3768], ["N", 0.5, 0.8333, 0.3768], ["N", 0.5, 0.3333, 0.3768], ["N", 0.6667, 0.6667, 0.3768], ["N", 0.8333, 1.0, 0.3768], ["N", 0.6667, 0.1667, 0.3768], ["N", 0.8333, 0.5, 0.3768], ["N", 0.0, 0.8333, 0.3768], ["N", 1.0, 0.3333, 0.3768], ["H", 0.3333, 1.0, 0.3542], ["H", 0.1667, 0.1667, 0.3542], ["H", 0.3333, 0.5, 0.3542], ["H", 0.5, 0.8333, 0.3542], ["H", 0.6667, 0.6667, 0.3542], ["H", 0.6667, 0.1667, 0.3542], ["H", 0.8333, 0.5, 0.3542], ["H", 0.0, 0.8333, 0.3542], ["H", 1.0, 0.3333, 0.3542], ["Ga", 0.9979, 0.4985, 0.0058], ["Ga", 0.1643, 0.8354, 0.0002], ["Ga", 0.9975, 0.0007, 0.0022], ["Ga", 0.1634, 0.3375, 0.9995], ["Ga", 0.3388, 0.6681, 0.997], ["Ga", 0.3296, 0.1632, 0.0022], ["Ga", 0.5012, 0.4906, 0.9977], ["Ga", 0.668, 0.8389, 0.9989], ["Ga", 0.4926, 0.999, 0.9984], ["Ga", 0.67, 0.3316, 0.001], ["Ga", 0.8321, 0.6676, 0.0], ["Ga", 0.8284, 0.1631, 0.0017], ["N", 0.1691, 0.6659, 0.0124], ["N", 0.3295, 0.9973, 0.0158], ["N", 0.1633, 0.1712, 0.0143], ["N", 0.3378, 0.5001, 0.0123], ["N", 0.4989, 0.8356, 0.0135], ["N", 0.5022, 0.3302, 0.0148], ["N", 0.6621, 0.6648, 0.0123], ["N", 0.8311, 0.9997, 0.0157], ["N", 0.6612, 0.1621, 0.0144], ["N", 0.8342, 0.5035, 0.0156], ["N", 0.9963, 0.832, 0.0153], ["N", 0.9955, 0.3316, 0.0154], ["Ga", 0.1691, 0.6683, 0.0572], ["Ga", 0.3337, 0.9997, 0.0579], ["Ga", 0.1661, 0.1675, 0.0575], ["Ga", 0.3349, 0.5006, 0.0562], ["Ga", 0.5002, 0.8344, 0.0565], ["Ga", 0.5004, 0.3334, 0.0575], ["Ga", 0.6654, 0.6665, 0.0563], ["Ga", 0.8324, 0.9993, 0.058], ["Ga", 0.6649, 0.1652, 0.0573], ["Ga", 0.8325, 0.5008, 0.0585], ["Ga", 0.9994, 0.8329, 0.0578], ["Ga", 0.9995, 0.3318, 0.0584], ["N", 0.0, 0.5, 0.0716], ["N", 0.1667, 0.8333, 0.0716], ["N", 0.0, 0.0, 0.0716], ["N", 0.1667, 0.3333, 0.0716], ["N", 0.3333, 0.6667, 0.0716], ["N", 0.3333, 0.1667, 0.0716], ["N", 0.5, 0.5, 0.0716], ["N", 0.6667, 0.8333, 0.0716], ["N", 0.5, 0.0, 0.0716], ["N", 0.6667, 0.3333, 0.0716], ["N", 0.8333, 0.6667, 0.0716], ["N", 0.8333, 0.1667, 0.0716], ["Ga", 0.0, 0.5, 0.1149], ["Ga", 0.1667, 0.8333, 0.1149], ["Ga", 0.0, 0.0, 0.1149], ["Ga", 0.1667, 0.3333, 0.1149], ["Ga", 0.3333, 0.6667, 0.1149], ["Ga", 0.3333, 0.1667, 0.1149], ["Ga", 0.5, 0.5, 0.1149], ["Ga", 0.6667, 0.8333, 0.1149], ["Ga", 0.5, 0.0, 0.1149], ["Ga", 0.6667, 0.3333, 0.1149], ["Ga", 0.8333, 0.6667, 0.1149], ["Ga", 0.8333, 0.1667, 0.1149], ["N", 0.1667, 0.6667, 0.1291], ["N", 0.3333, 1.0, 0.1291], ["N", 0.1667, 0.1667, 0.1291], ["N", 0.3333, 0.5, 0.1291], ["N", 0.5, 0.8333, 0.1291], ["N", 0.5, 0.3333, 0.1291], ["N", 0.6667, 0.6667, 0.1291], ["N", 0.8333, 1.0, 0.1291], ["N", 0.6667, 0.1667, 0.1291], ["N", 0.8333, 0.5, 0.1291], ["N", 0.0, 0.8333, 0.1291], ["N", 1.0, 0.3333, 0.1291], ["Ga", 0.1667, 0.6667, 0.1724], ["Ga", 0.3333, 1.0, 0.1724], ["Ga", 0.1667, 0.1667, 0.1724], ["Ga", 0.3333, 0.5, 0.1724], ["Ga", 0.5, 0.8333, 0.1724], ["Ga", 0.5, 0.3333, 0.1724], ["Ga", 0.6667, 0.6667, 0.1724], ["Ga", 0.8333, 1.0, 0.1724], ["Ga", 0.6667, 0.1667, 0.1724], ["Ga", 0.8333, 0.5, 0.1724], ["Ga", 0.0, 0.8333, 0.1724], ["Ga", 1.0, 0.3333, 0.1724], ["N", 0.0, 0.5, 0.1866], ["N", 0.1667, 0.8333, 0.1866], ["N", 0.0, 0.0, 0.1866], ["N", 0.1667, 0.3333, 0.1866], ["N", 0.3333, 0.6667, 0.1866], ["N", 0.3333, 0.1667, 0.1866], ["N", 0.5, 0.5, 0.1866], ["N", 0.6667, 0.8333, 0.1866], ["N", 0.5, 0.0, 0.1866], ["N", 0.6667, 0.3333, 0.1866], ["N", 0.8333, 0.6667, 0.1866], ["N", 0.8333, 0.1667, 0.1866], ["Ga", 0.0, 0.5, 0.2299], ["Ga", 0.1667, 0.8333, 0.2299], ["Ga", 0.0, 0.0, 0.2299], ["Ga", 0.1667, 0.3333, 0.2299], ["Ga", 0.3333, 0.6667, 0.2299], ["Ga", 0.3333, 0.1667, 0.2299], ["Ga", 0.5, 0.5, 0.2299], ["Ga", 0.6667, 0.8333, 0.2299], ["Ga", 0.5, 0.0, 0.2299], ["Ga", 0.6667, 0.3333, 0.2299], ["Ga", 0.8333, 0.6667, 0.2299], ["Ga", 0.8333, 0.1667, 0.2299], ["N", 0.1667, 0.6667, 0.244], ["N", 0.3333, 1.0, 0.244], ["N", 0.1667, 0.1667, 0.244], ["N", 0.3333, 0.5, 0.244], ["N", 0.5, 0.8333, 0.244], ["N", 0.5, 0.3333, 0.244], ["N", 0.6667, 0.6667, 0.244], ["N", 0.8333, 1.0, 0.244], ["N", 0.6667, 0.1667, 0.244], ["N", 0.8333, 0.5, 0.244], ["N", 0.0, 0.8333, 0.244], ["N", 1.0, 0.3333, 0.244], ["H", 0.3333, 1.0, 0.2666], ["H", 0.1667, 0.1667, 0.2666], ["H", 0.3333, 0.5, 0.2666], ["H", 0.5, 0.8333, 0.2666], ["H", 0.6667, 0.6667, 0.2666], ["H", 0.6667, 0.1667, 0.2666], ["H", 0.8333, 0.5, 0.2666], ["H", 0.0, 0.8333, 0.2666], ["H", 1.0, 0.3333, 0.2666], ["N", 0.6697, 0.9077, 0.7674], ["O", 0.4476, 0.9079, 0.7908], ["O", 0.6668, 0.3405, 0.9115], ["O", 0.625, 0.1326, 0.7483], ["Be", 0.857, 0.3665, 0.8517], ["Be", 0.1868, 0.834, 0.834], ["Be", 0.3775, 0.2809, 0.941], ["O", 0.2121, 0.1596, 0.7692], ["Ti", 0.079, 0.1091, 0.7348], ["Ti", 0.651, 0.4934, 0.7474], ["Be", 0.3699, 0.0054, 0.7871], ["O", 0.2983, 0.1435, 0.6619], ["Ti", 0.6563, 0.0536, 0.783], ["Ti", 0.2134, 0.1794, 0.8953], ["Be", 0.1186, 0.0349, 0.794], ["N", 0.4843, 0.4646, 0.7715], ["O", 0.2102, 0.946, 0.8038], ["Ti", 0.6807, 0.0694, 0.8696], ["N", 0.1495, 0.8575, 0.9598], ["O", 0.1723, 0.5003, 0.7111], ["Ti", 0.5339, 0.2495, 0.8803], ["O", 0.8689, 0.6961, 0.6638], ["O", 0.5512, 0.0217, 0.6565], ["Be", 0.4936, 0.1329, 0.734], ["Be", 0.1004, 0.3816, 0.7392], ["Ti", 0.6451, 0.157, 0.6812], ["Ti", 0.0956, 0.6836, 0.8896], ["O", 0.9689, 0.7053, 0.909], ["O", 0.0942, 0.8202, 0.8623], ["O", 0.3125, 0.1544, 0.9628], ["Ti", 0.5154, 0.5471, 0.8101], ["O", 0.6741, 0.8666, 0.9587], ["O", 0.9873, 0.2175, 0.7342], ["Be", 0.1759, 0.1744, 0.6726], ["O", 0.94, 0.3698, 0.9212], ["O", 0.7052, 0.8642, 0.662], ["Ti", 0.3109, 0.9957, 0.9375], ["O", 0.6469, 0.0375, 0.8258], ["O", 0.7376, 0.0847, 0.9102], ["O", 0.7422, 0.4428, 0.7715], ["Ti", 0.1514, 0.6717, 0.6822], ["Be", 0.3762, 0.9208, 0.8787], ["O", 0.9805, 0.9562, 0.7728], ["O", 0.1532, 0.7712, 0.7576], ["Ti", 0.4922, 0.8541, 0.8307], ["Be", 0.5455, 0.5214, 0.6929], ["O", 0.7378, 0.0817, 0.7072], ["Ti", 0.1222, 0.3763, 0.9236], ["O", 0.5022, 0.7163, 0.8085], ["O", 0.9615, 0.9751, 0.9624], ["O", 0.4572, 0.0086, 0.9584], ["O", 0.4761, 0.5125, 0.6626], ["O", 0.3833, 0.6964, 0.9575], ["Be", 0.3201, 0.0689, 0.6889], ["O", 0.127, 0.9876, 0.9134], ["O", 0.3568, 0.0313, 0.7528], ["O", 0.0149, 0.1729, 0.9179], ["O", 0.3318, 0.8421, 0.8477], ["O", 0.7395, 0.6857, 0.7553], ["Ti", 0.8323, 0.0136, 0.6806], ["Ti", 0.0346, 0.2232, 0.8459], ["Be", 0.1302, 0.7943, 0.7892], ["O", 0.143, 0.3944, 0.9623], ["Ti", 0.2978, 0.4839, 0.6834], ["O", 0.0388, 0.4629, 0.7594], ["O", 0.6909, 0.3233, 0.853], ["O", 0.7367, 0.3615, 0.9629], ["O", 0.2886, 0.6248, 0.6612], ["O", 0.1962, 0.5677, 0.9098], ["O", 0.6499, 0.5136, 0.8217], ["O", 0.869, 0.2252, 0.8588], ["O", 0.1896, 0.3238, 0.6604], ["O", 0.9882, 0.5164, 0.661], ["Be", 0.0012, 0.5621, 0.8296], ["O", 0.8527, 0.8831, 0.9122], ["N", 0.0131, 0.0152, 0.6628], ["Ti", 0.676, 0.3681, 0.8106], ["O", 0.1871, 0.3277, 0.871], ["O", 0.6789, 0.52, 0.704], ["N", 0.5054, 0.2068, 0.7987], ["O", 0.8333, 0.2182, 0.7792], ["O", 0.6933, 0.3292, 0.6605], ["Be", 0.9564, 0.3698, 0.7915], ["Ti", 0.1919, 0.3122, 0.7953], ["Ti", 0.8388, 0.5095, 0.6871], ["O", 0.2766, 0.3235, 0.923], ["Ti", 0.8119, 0.8676, 0.7544], ["O", 0.4714, 0.1085, 0.6995], ["O", 0.3789, 0.2717, 0.8673], ["O", 0.4814, 0.5605, 0.8606], ["Ti", 0.8139, 0.2279, 0.7362], ["N", 0.5169, 0.0741, 0.8778], ["O", 0.8284, 0.658, 0.9587], ["Be", 0.3411, 0.6624, 0.9235], ["O", 0.163, 0.814, 0.6603], ["O", 0.1778, 0.9579, 0.7081], ["O", 0.1955, 0.2059, 0.7072], ["Ti", 0.8543, 0.0263, 0.9333], ["O", 0.4973, 0.7174, 0.912], ["O", 0.7891, 0.7748, 0.8614], ["Ti", 0.6122, 0.6934, 0.8829], ["O", 0.2665, 0.7722, 0.7133], ["Be", 0.3813, 0.5114, 0.7489], ["Ti", 0.1975, 0.6354, 0.7457], ["Ti", 0.4133, 0.2522, 0.7704], ["O", 0.6545, 0.5818, 0.9073], ["O", 0.0988, 0.6951, 0.8144], ["O", 0.343, 0.3971, 0.8213], ["Ti", 0.9988, 0.8687, 0.6868], ["O", 0.8256, 0.1596, 0.9615], ["O", 0.0387, 0.0564, 0.8682], ["O", 0.8818, 0.422, 0.8161], ["O", 0.2821, 0.8514, 0.9055], ["O", 0.5182, 0.4338, 0.9573], ["Be", 0.5357, 0.7747, 0.9438], ["O", 0.2266, 0.3931, 0.757], ["O", 0.8435, 0.1635, 0.659], ["Ti", 0.6869, 0.496, 0.9367], ["O", 0.3698, 0.6625, 0.7574], ["N", 0.9091, 0.939, 0.7152], ["O", 0.5982, 0.8711, 0.8651], ["Ti", 0.9984, 0.8471, 0.9405], ["O", 0.9914, 0.6409, 0.7066], ["O", 0.0991, 0.1385, 0.8163], ["O", 0.3847, 0.1752, 0.9138], ["O", 0.4298, 0.5177, 0.7144], ["O", 0.5164, 0.293, 0.7376], ["O", 0.8047, 0.3514, 0.711], ["Be", 0.4924, 0.7895, 0.7756], ["Ti", 0.9586, 0.8723, 0.8778], ["Be", 0.2404, 0.8951, 0.7334], ["O", 0.9918, 0.5319, 0.8637], ["Ti", 0.7736, 0.2565, 0.9334], ["Be", 0.3503, 0.3964, 0.8573], ["N", 0.0709, 0.3502, 0.8145]]}, "definitions": "The barrier for holes is the channel's valence edge less the insulator's, and that for electrons is the insulator's conduction edge less the channel's. By our own rule, the glass's valence edge passes over one filled level for every 20 anions, which in oxides usually puts it 0.2 to 0.7 eV under the highest, and with nitrogen can put it further. Its conduction edge passes over up to as many empty levels that are spread over fewer than ten atoms.", "run_times": ["r²SCAN and HSE06 on the channel's crystal (4 atoms): 11 s on 16 vCPUs (Intel Xeon).", "melt, quench and vibrations of the glass with PET-MAD, 6 runs (114 atoms): 1,135 to 1,305 s each on 4 vCPUs (Intel Xeon).", "r²SCAN relaxation of the glass in the DFT code, 6 runs (114 atoms): 187 to 464 s each on 16 vCPUs (AMD EPYC).", "levels of the glass in the DFT code, once with HSE06 and twice with dielectric-dependent PBE0, 6 runs (114 atoms): 283 to 493 s each on 16 vCPUs (AMD EPYC, Intel Xeon).", "melt and quench of the insulator on the channel with PET-MAD, 10 runs (303 atoms): 964 to 3,722 s each on 16 vCPUs (AMD EPYC, Intel Xeon).", "r²SCAN relaxation of the stack in the DFT code, 10 runs (393 atoms): 334 to 691 s each on 16 vCPUs (AMD EPYC, Intel Xeon)."]}